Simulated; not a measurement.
{"formula": "FeIr5Al4", "space_group": "P4/mmm", "property": "relaxed structure and formation energy", "method": {"name": "r²SCAN", "program": "our DFT code", "known_error": "On magnetic metals in our tests, it missed measured formation enthalpies by 0.08 eV per atom and volumes by 2% on average. Its competing phases and elements may have used any of our builds. Put on one zero, their energies agreed within 0.13 meV per atom in nine of ten, but about one magnetic run in fifty ended in another state."}, "notes": ["A learned potential took the relaxation's first steps, and DFT finished it. No distortion of lower symmetry was looked for, except any that an order of spins or orbitals brings, so the crystal may be unstable against one.", "The values with spin–orbit coupling rest on a further run, with no atom moved and the spins started along c. All the others leave it out. In our tests on six compounds, our DFT code and VASP differed by 0.01 eV per atom on average in the coupling's effect on the formation energy.", "The hull is built from a list of measured and predicted phases of these elements, in the same method. Most of those were relaxed by a learned potential and then loosely by DFT, which in a few left the potential's cell as it was.", "In our tests the cohesive energies of 22 transition metals missed by 0.4 eV per atom on average, and a compound carries its elements' errors in proportion.", "The states at the Fermi level are averaged over about 0.1 eV.", "A label such as Ir1 counts that element's sites, in the structure's order.", "The formation energy is relative to ferromagnetic bcc Fe, fcc Ir and fcc Al.", "Our list of phases has no other structure of this formula, so none was compared.", "r²SCAN puts the magnetic metals Cr, Fe and Co too low in energy beside many of their compounds, so one that has been made can seem unstable, most of all where that element is among its competing phases. In our tests, the formation energies of CoSb, Co₂P, Zr₂Co, HfCo₂, FeGe, FeSi and Cr₃Si lay about 0.1 to 0.2 eV per atom above measured ones, but those of Pt's alloys with Cr or Fe (CrPt₃, FePt, FePt₃ and Fe₃Pt) lay about as far below.", "r²SCAN can give a metal moments that are too large, or that the real one lacks, and can choose the wrong order."], "structure": {"cell": {"a": 2.988, "c": 15.051}, "sites": [["Fe", "1a", 0, 0, 0], ["Ir", "1d", 0.5, 0.5, 0.5], ["Ir", "2h", 0.5, 0.5, 0.1029], ["Ir", "2h", 0.5, 0.5, 0.3017], ["Al", "2g", 0, 0, 0.1994], ["Al", "2g", 0, 0, 0.4]], "relaxed_in": "r²SCAN", "before_relaxation": {"source": "a calculated one from the Alexandria database", "space_group": "P4/mmm", "cell": {"a": 2.999, "c": 15.277}, "sites": [["Fe", "1a", 0, 0, 0], ["Ir", "1d", 0.5, 0.5, 0.5], ["Ir", "2h", 0.5, 0.5, 0.104], ["Ir", "2h", 0.5, 0.5, 0.3021], ["Al", "2g", 0, 0, 0.1992], ["Al", "2g", 0, 0, 0.4001]]}}, "values": {"formation_energy_eV_per_atom": -0.869, "energy_above_hull_meV_per_atom": 7, "cohesive_energy_eV_per_atom": 6.33, "band_gap_eV": 0.0, "states_at_fermi_level_per_eV_per_atom": 0.2, "unenhanced_sommerfeld_coefficient_mJ_per_K2_per_mol_of_atoms": 0.47, "density_g_per_cm3": 13.9, "volume_Å3_per_atom": 13.44, "magnetic_order": "ferromagnetic", "kind_of_order_is_decided_in_this_method": true, "net_moment_μB_per_formula_unit": 4.32, "formation_energy_with_spin_orbit_eV_per_atom": -0.843, "band_gap_with_spin_orbit_eV": 0.0, "states_at_fermi_level_with_spin_orbit_per_eV_per_atom": 0.2, "dimensions_of_bonding": 3, "is_polar": false, "nearest_neighbours_Å": {"Ir–Al": 2.56, "Fe–Ir": 2.62}, "neighbours": {"Fe": "8 Ir at 2.62 Å, 4 Fe at 2.99 Å and 2 Al at 3.00 Å", "Ir1": "8 Al at 2.59 Å and 6 Ir (2 at 2.98 and 4 at 2.99 Å)", "Ir2": "4 Al at 2.56 Å, 4 Fe at 2.62 Å and 6 Ir (5 at 2.99 and 1 at 3.10 Å)", "Ir3": "8 Al (4 at 2.58 and 4 at 2.61 Å) and 6 Ir (1 at 2.98 and 5 at 2.99 Å)", "Al1": "8 Ir (4 at 2.56 and 4 at 2.61 Å), 5 Al (4 at 2.99 and 1 at 3.02 Å) and 1 Fe at 3.00 Å", "Al2": "8 Ir (4 at 2.58 and 4 at 2.59 Å) and 6 Al (4 at 2.99, 1 at 3.01 and 1 at 3.02 Å)"}, "lowest_mixture_of_other_formulas": [{"formula": "FeIr4Al3", "space_group": "Im-3m", "share_of_atoms": 0.8, "formation_energy_eV_per_atom": -0.835, "structure_is_from": "our own calculations"}, {"formula": "IrAl", "space_group": "Pm-3m", "share_of_atoms": 0.2, "formation_energy_eV_per_atom": -1.037, "structure_is_from": "the Materials Project"}], "energy_above_that_mixture_meV_per_atom": 7}, "notes_on_the_results": {"notes": ["The relaxed crystal is itself among the listed phases, one from Alexandria.", "Its electrons could fill whole bands, but these overlap the next by at least 1.71 eV."]}, "run_times": {"relaxation_and_ground_state": ["The learned potential PET-OMat, first guess at the structure, which DFT may not use (10 atoms): 8 s on 4 vCPUs (AMD EPYC).", "Our DFT code, r²SCAN single point, 8 runs (10 atoms): from 10 s (324 k-points, light settings) to 32 s (676 k-points, spin-polarised) on 4 vCPUs (AMD EPYC), summing to 2.4 min.", "Our DFT code, r²SCAN single point, 8 runs (spin-polarised): from 10 s (20 atoms, 200 k-points, light settings) to 46 s (40 atoms, 128 k-points, light settings) on 16 vCPUs (AMD EPYC), summing to 2.6 min.", "Our DFT code, r²SCAN relaxation (10 atoms, 324 k-points, spin-polarised, 5 steps): 14 s on 16 vCPUs (AMD EPYC).", "Our DFT code, r²SCAN single point (20 atoms, 324 k-points, spin-polarised): 3.7 min on 16 vCPUs (AMD EPYC).", "Our DFT code, r²SCAN relaxation (20 atoms, 324 k-points, spin-polarised, 4 steps): 15 min on 16 vCPUs (AMD EPYC).", "Our DFT code, r²SCAN single point with band energies (10 atoms, 676 k-points, bands at 169 k-points, spin-polarised): 16 s on 16 vCPUs (AMD EPYC).", "Our DFT code, r²SCAN single point with density of states (10 atoms, 162 k-points, 1,296-point k-mesh for the density of states, spin-polarised): 15 s on 16 vCPUs (AMD EPYC).", "Our DFT code, r²SCAN+SOC single point with density of states (10 atoms, 162 k-points, 1,296-point k-mesh for the density of states): 30 s on 16 vCPUs (AMD EPYC).", "Together these used 6.2 vCPU-hours."]}}